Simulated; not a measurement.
{"formula": "Ba3Cr2ZrO9", "space_group": "C2", "property": "altermagnetism and spin splitting", "method": {"name": "r²SCAN+U (U = 1 eV on Cr)", "program": "dft", "known_error": "Its classing of a given order agreed with a second analysis for all 137 antiferromagnets in our tests, so it is as sure as the calculated order and structure."}, "notes": ["The remaining notes are on the crystal's structure and ground state.", "r²SCAN+U can choose the wrong magnetic order, or give one to a crystal that really has none.", "With a U, an order of the d orbitals can distort a crystal far more than it really does."], "structure": {"cell": {"a": 9.778, "b": 5.708, "c": 6.96, "beta": 90.84}, "sites": [["Ba", "2a", 0, 0, 0], ["Ba", "4c", 0.1672, 0.4998, 0.6738], ["Cr", "4c", 0.1652, 0.4937, 0.1616], ["Zr", "2b", 0, 0.9998, 0.5], ["O", "2a", 0, 0.5063, 0], ["O", "4c", 0.0844, 0.2565, 0.3252], ["O", "4c", 0.0855, 0.7391, 0.3239], ["O", "4c", 0.177, 0.0025, 0.676], ["O", "4c", 0.2454, 0.2657, 0.0071]], "relaxed_in": "r²SCAN+U (U = 1 eV on Cr)", "starting_structure": "a calculated one from the Alexandria database"}, "values": {"is_altermagnet": false, "largest_spin_moment_within_a_sphere_μB": 1.69, "best_other_order_less_best_altermagnet_meV_per_magnetic_atom": -27}, "ground_state": {"method": "r²SCAN+U", "program": "dft", "energy_above_hull_meV_per_atom": 67, "magnetic_order": "antiferromagnetic"}, "notes_on_the_results": {"notes": ["In the calculated order, spins are parallel out to 3.91 Å, and opposed in all of the Cr–Cr pairs at 4.01 Å and in all at 5.66 Å. The real crystal's pattern can be another.", "It isn't an altermagnet, since a translation takes one spin's atoms to the other's, which makes the two spins' bands the same at every k-point. Of the orders that were searched, the best altermagnet lies 27 meV per Cr higher. That compares the best order of each sort on the structure and k-points of the search's rougher runs, and so leaves out what each gains by relaxing.", "The remaining notes are on the crystal's structure and ground state.", "The crystal's relaxation began in space group P-3m1 with 15 atoms in the primitive cell, and didn't keep that symmetry.", "In our tests on oxides of tetravalent or pentavalent Cr, so narrow a gap in r²SCAN with a U was typically a quarter of HSE06's. So it may be several times too narrow, though the only one that we could set against measurement was too wide."]}}